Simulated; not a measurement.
{"formula": "MgCd2O3", "space_group": "Cmc2_1", "property": "Seebeck coefficient against doping and temperature", "of": {"carriers": "electrons"}, "method": {"name": "Boltzmann equation at a constant relaxation time, on r²SCAN's bands with spin–orbit coupling", "program": "The DFT code and BoltzTraP2 26.3.1"}, "notes": ["BoltzTraP2 interpolated the bands from 114 k-points that symmetry leaves distinct, and misses further points near the edges by about 1 meV.", "Each mass is that of one parabolic band with as many electrons and the same conductivity or Seebeck coefficient.", "The values without an axis are for grains of all orientations side by side.", "While one sign of carrier conducts, the coefficient depends on how the relaxation time changes with energy, and not on its length. The second set of values has scattering in proportion to the density of states, which in doped crystals missed measurements by more, nearly always falling short, and sometimes had the wrong sign.", "The highest power factor is sought among the dopings of 10¹⁷ to 10²¹ per cm³ that give the coefficient the carriers' own sign, and leave the Fermi level within 0.5 eV of the gap.", "Doping only moves the Fermi level in the static crystal's bands, which is crude at 10²¹ per cm³. Phonon drag and polarons are left out, and whether the crystal can be so doped or so heated isn't calculated.", "The remaining notes are on the crystal's structure and ground state.", "The gap of an oxide of Zn, Cd, In or tetravalent Sn in r²SCAN is often half the real one."], "caution": "Some of these results are doubtful; see the notes after them.", "structure": {"cell": {"a": 10.557, "b": 6.084, "c": 5.445}, "sites": [["Mg", "4a", 0, 0.1609, 0], ["Cd", "8b", 0.1628, 0.3277, 0.4904], ["O", "4a", 0, 0.1365, 0.3602], ["O", "8b", 0.1534, 0.3209, 0.9004]], "relaxed_in": "r²SCAN", "starting_structure": "a calculated one from the Alexandria database"}, "values": {"net_doping_per_cm3": [1e+18, 1e+19, 1e+20, 1e+21], "seebeck_coefficient_microvolt_per_K": {"300 K": [-308, -133, -37, null], "600 K": [-400, -211, -72, null], "900 K": [-456, -264, -104, null]}, "seebeck_coefficient_with_scattering_by_density_of_states_microvolt_per_K": {"300 K": [-257, -93, -17, null], "600 K": [-346, -160, -36, null], "900 K": [-398, -207, -58, null]}, "seebeck_coefficient_by_axis_microvolt_per_K": {"a": {"300 K": [-308, -132, -36, null], "600 K": [-400, -211, -72, null], "900 K": [-456, -263, -104, null]}, "b": {"300 K": [-308, -132, -37, null], "600 K": [-400, -211, -72, null], "900 K": [-456, -263, -104, null]}, "c": {"300 K": [-309, -133, -37, null], "600 K": [-401, -212, -73, null], "900 K": [-458, -265, -106, null]}}, "conductivity_over_relaxation_time_1e18_per_ohm_m_s": {"300 K": [0.11, 1.1, 9.1, null], "600 K": [0.11, 1.0, 8.9, null], "900 K": [0.1, 0.99, 8.7, null]}, "conductivity_over_relaxation_time_by_axis_1e18_per_ohm_m_s": {"a": {"300 K": [0.12, 1.1, 9.3, null], "600 K": [0.11, 1.1, 9.1, null], "900 K": [0.1, 1.0, 8.8, null]}, "b": {"300 K": [0.12, 1.1, 9.3, null], "600 K": [0.11, 1.1, 9.1, null], "900 K": [0.1, 1.0, 8.8, null]}, "c": {"300 K": [0.11, 1.1, 8.8, null], "600 K": [0.1, 1.0, 8.6, null], "900 K": [0.096, 0.95, 8.4, null]}}, "undoped_seebeck_coefficient_microvolt_per_K": {"900 K": -634}, "undoped_seebeck_coefficient_with_scattering_by_density_of_states_microvolt_per_K": {"900 K": -669}, "undoped_seebeck_coefficient_by_axis_microvolt_per_K": {"a": {"900 K": -632}, "b": {"900 K": -627}, "c": {"900 K": -645}}, "undoped_conductivity_over_relaxation_time_1e18_per_ohm_m_s": {"900 K": 0.0045}, "undoped_conductivity_over_relaxation_time_by_axis_1e18_per_ohm_m_s": {"a": {"900 K": 0.0046}, "b": {"900 K": 0.0046}, "c": {"900 K": 0.0043}}, "undoped_carriers_of_each_sign_per_cm3": {"900 K": 4.2e+16}, "fermi_level_above_the_conduction_band_bottom_eV": {"300 K": [-0.02, 0.06, 0.29, null], "600 K": [-0.11, 0.03, 0.28, null], "900 K": [-0.22, -0.02, 0.26, null]}, "conductivity_mass_in_electron_masses": {"300 K": [0.25, 0.26, 0.31, null], "600 K": [0.26, 0.27, 0.32, null], "900 K": [0.28, 0.29, 0.32, null]}, "seebeck_mass_in_electron_masses": {"300 K": [0.23, 0.24, 0.26, null], "600 K": [0.24, 0.25, 0.27, null], "900 K": [0.25, 0.25, 0.27, null]}, "highest_power_factor_over_relaxation_time_1e10_W_per_m_K2_s": {"300 K": 1.9, "600 K": 5.4, "900 K": 9.7}, "doping_at_that_power_factor_per_cm3": {"300 K": 1e+19, "600 K": 3e+19, "900 K": 6e+19}, "seebeck_coefficient_at_that_power_factor_microvolt_per_K": {"300 K": -133, "600 K": -133, "900 K": -133}, "gap_of_these_bands_eV": 1.29}, "ground_state": {"method": "r²SCAN", "program": "dft", "energy_above_hull_meV_per_atom": 85, "magnetic_order": "none"}, "notes_on_the_results": {"notes": ["The bands have a gap of 1.29 eV, against a gap of 1.30 eV without spin–orbit coupling.", "Within 0.3 eV of their bottom, the conduction bands have minima at Γ (one valley).", "The undoped values hang on the gap, and the coefficient above all on the assumption that electrons and holes have the same relaxation time. At 900 K they hold only for a perfect crystal, since a real one's defects can outnumber so few carriers. At 900 K the coefficient can be tens of μV/K off, since the sums count no state over 18 kT from the Fermi level. At 300 and 600 K the gap is too wide for the sums to give them.", "A null Seebeck coefficient at one doping is where the Fermi level would lie over 0.5 eV beyond the gap, which wasn't calculated."], "on_the_method": {"known_error": "In our only tests with gaps over 1 eV in r²SCAN, on three oxides and TiCoSb, whose gaps reach 2.2 eV, it fell short of all 14 measured coefficients, typically by a third."}}, "run_times": {"this_property": ["r²SCAN+SOC single point with band energies, 3 runs (12 atoms, 72 k-points): from 19 s (bands at 27 k-points) to 37 s (bands at 60 k-points) on 16 vCPUs, summing to 79 s.", "BoltzTraP2, band interpolation and Boltzmann transport (12 atoms, 26 bands, 114 irreducible k-points): 9 s on 4 vCPUs (Intel Xeon).", "BoltzTraP2, band interpolation and search for valleys (12 atoms, 26 bands, 114 irreducible k-points): 3 s on 4 vCPUs (Intel Xeon).", "Together these used 22 vCPU-minutes."]}}